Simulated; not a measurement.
{"property": "core-level binding energies and their shifts (XPS)", "surface": "bare Rh(111)", "species": "O3 (ozone), after a reaction on the surface. It is split into O (bonded to the surface's Rh) and O2 (bonded to the surface's Rh). Within the adsorbate 1 O–O bond opened.", "structure_from": "r²SCAN+rVV10 in our DFT code relaxed it, after a search with a learned potential. That search was for the whole adsorbate and met this product on the way, so other products may lie lower, and the barrier to it wasn't calculated. In that functional it lies at -5.74 eV from the clean slab and the free adsorbate.", "series": ["Core levels of the products of the adsorption of oxidants on bare Rh(111), changing the oxidant", "Core levels of the products of the adsorption of O3 on the close-packed faces of bare metals, changing the metal"], "slab": "The slab was cut from the bulk crystal, with 4 atomic layers. The lowest 2 are held at the bulk's places. Here its cell has 64 Rh and 3 O in all, on 0.99 nm², which makes 1.01 of the added species per nm².", "definition": "A binding energy is the energy that takes one electron out of that atom's core shell, with the other electrons relaxed and the nuclei held, as in the main line of an X-ray photoelectron spectrum (XPS). It counts from the Fermi level. For a shift from a gas, the clean face's work function is added. A shift is this line less the other, so that a positive one is a higher binding energy. Its initial-state part is the change in the depth of the shell's Kohn–Sham level without a hole, and its final-state part is the rest, which is negative where the hole is better screened. Satellites, multiplets and vibrations are left out.", "method": "Plane-wave PAW DFT in VASP 6.6.1, in r²SCAN, RPBE and PBEsol, all on that one structure, with a cutoff of 450 eV, real-space projectors, Gaussian smearing of 0.15 eV, a Γ-centred 3×3 mesh, and the Coulomb kernel cut off across the vacuum. The PAW files are Rh and O. Each energy is the difference of two self-consistent total energies, with and without the hole (ΔSCF). The hole is spherical and has no spin, and the rest of the core is frozen. The runs have no spin. The electron goes to the Fermi level. Our own classical correction, for a charge and its mirror image with the calculated dipole, takes out the repulsion of the hole's periodic images. Charges are Bader's, from critic2, and count the hole's own. They're only a rough guide to a shift, since a hole makes its atom's basin swell, and the border between two atoms of one element moves easily. So a species' gain of Bader electrons overstates what the hole draws from the slab, most of all where its atom is bonded to the surface. A bond here is a distance within about 0.4 Å of the sum of two covalent radii.", "scale": "The calculation gives only differences, so each functional is made to match one measured line of each element, which no shift depends on: O 1s at 539.9 eV in H2O gas (as given by Ozaki et al., 2016); Rh 3d5/2 at 307.2 eV from the Fermi level in rhodium (as given by the X-Ray Data Booklet).", "known_errors": "Our lab check was on faces of metals, clean and with atoms or small molecules. r²SCAN missed 19 measured shifts of the substrate's own top atoms by 0.07 eV on average, or 20% of their mean size (RPBE by 0.06 eV and PBEsol by 0.06 eV), and by 0.1 at most, and had the right sign in 15 of the 15 of 0.2 eV or more. It missed 34 binding energies by 0.20 eV on average, or 0.05% (RPBE by 0.26 eV and PBEsol by 0.27 eV), and by 0.7 at most. In a change of those from one species or surface to another it missed by 0.29 eV, or 23% of the changes' mean size. That met our own marks. On the molecules by which we chose the PAW files, r²SCAN's shifts differed on average from those of all-electron PySCF, whose whole core relaxes, by 0.03 eV for O (2%; 8 molecules; 0.05 eV in the final-state part alone). No all-electron calculation has tested the frozen core of Rh. In tests on Al, Cu or Ru, a line moved by 0.02 eV on average and 0.07 at most with the holes twice as far apart, at the same coverage (6 holes, in PBEsol); by 0.01 eV on average and 0.02 at most with a finer k-mesh (6 holes, in PBEsol); by 0.04 eV on average and 0.14 at most with a cutoff of 600 eV and exact projectors (6 holes, in r²SCAN). At the top of a tall species the holes' distance moved one by 0.11 eV. No thicker slab of a metal was tested. No shift of a surface species from a free molecule was checked against measurements, and such a one also has the error of the face's vacuum level. The lines are for this coverage, and include the field of the species in the other cells. In three PBEsol tests outside metals, a quarter of the coverage moved a line by 0.14 to 0.37 eV, or 14 to 27% of the species' change to the vacuum level. A line also depends on its structure: bonds 0.02 Å shorter moved one molecule's Hf 4f by 0.22 eV.", "substrate": {"about": "Its own lines are of a hole in a supercell of 64 atoms of the bulk crystal, at the slab's calculated lattice. The scales' crystals have lattices of their own, so even a pure metal's line can differ a little from the one that sets its scale.", "binding_energy_eV": {"Rh 3d5/2": {"r²SCAN": 307.22, "RPBE": 307.22, "PBEsol": 307.22}}, "clean_face's_work_function_eV": {"r²SCAN": 5.14, "RPBE": 4.97, "PBEsol": 5.29}, "work_function_with_the_species_in_r²SCAN_eV": 5.56}, "lines": [{"line": "O 1s", "atom": "O1", "which_is": "O, bonded to 3 Rh of the surface", "atoms_like_it_with_itself": 1, "bond_lengths_ang": {"surface Rh": [1.97, 1.98, 1.99]}, "height_over_the_clean_face's_outermost_heavy_atom_ang": 1.3, "binding_energy_eV": {"r²SCAN": 529.8, "RPBE": 529.95, "PBEsol": 530.18}, "shifts": [{"from": "free O3's O bonded to O", "eV": {"r²SCAN": -6.81, "RPBE": -6.66, "PBEsol": -6.31}, "initial-state_part_in_r²SCAN_eV": -1.37, "final-state_part_in_r²SCAN_eV": -5.44}], "in_r²SCAN": {"bader_charge_without_and_with_the_hole_e": [-0.74, -0.61], "species'_gain_of_bader_electrons_with_the_hole": 0.88, "correction_for_the_hole's_images_already_included_eV": 0.0}}, {"line": "O 1s", "atom": "O2", "which_is": "O in O2, bonded to O, and to 2 Rh of the surface", "atoms_like_it_with_itself": 1, "bond_lengths_ang": {"O": [1.41], "surface Rh": [2.07, 2.08]}, "height_over_the_clean_face's_outermost_heavy_atom_ang": 1.7, "binding_energy_eV": {"r²SCAN": 531.3, "RPBE": 531.42, "PBEsol": 531.64}, "shifts": [{"from": "free O3's O bonded to O", "eV": {"r²SCAN": -5.32, "RPBE": -5.19, "PBEsol": -4.85}, "initial-state_part_in_r²SCAN_eV": -0.09, "final-state_part_in_r²SCAN_eV": -5.23}], "in_r²SCAN": {"bader_charge_without_and_with_the_hole_e": [-0.39, -0.33], "species'_gain_of_bader_electrons_with_the_hole": 0.87, "correction_for_the_hole's_images_already_included_eV": 0.0}}, {"line": "O 1s", "atom": "O3", "which_is": "O in O2, bonded to O, and to Rh of the surface", "atoms_like_it_with_itself": 1, "bond_lengths_ang": {"O": [1.41], "surface Rh": [1.96]}, "height_over_the_clean_face's_outermost_heavy_atom_ang": 1.9, "binding_energy_eV": {"r²SCAN": 530.5, "RPBE": 530.6, "PBEsol": 530.77}, "shifts": [{"from": "free O3's O bonded to O", "eV": {"r²SCAN": -6.11, "RPBE": -6.01, "PBEsol": -5.72}, "initial-state_part_in_r²SCAN_eV": -0.99, "final-state_part_in_r²SCAN_eV": -5.12}], "in_r²SCAN": {"bader_charge_without_and_with_the_hole_e": [-0.35, -0.29], "species'_gain_of_bader_electrons_with_the_hole": 0.85, "correction_for_the_hole's_images_already_included_eV": 0.0}}, {"line": "Rh 3d5/2", "atom": "Rh4", "which_is": "surface Rh bonded to 9 Rh, and to O of the species", "atoms_like_it_with_itself": 6, "bond_lengths_ang": {"Rh": "2.62 to 2.73", "species O": [2.08]}, "height_over_the_clean_face's_outermost_heavy_atom_ang": 0.1, "binding_energy_eV": {"r²SCAN": 307.08, "RPBE": 307.05, "PBEsol": 307.05}, "shifts": [{"from": "the substrate's own line", "eV": {"r²SCAN": -0.14, "RPBE": -0.17, "PBEsol": -0.17}, "initial-state_part_in_r²SCAN_eV": -0.23, "final-state_part_in_r²SCAN_eV": 0.09}], "in_r²SCAN": {"bader_charge_without_and_with_the_hole_e": [0.16, 0.03], "range_of_the_like_atoms'_initial-state_shifts_from_this_one_eV": [-0.11, 0.19], "correction_for_the_hole's_images_already_included_eV": 0.0}}], "agreement_of_the_functionals": {"shifts_whose_sign_they_agree_on": 4, "shifts_whose_sign_they_disagree_on": 0, "their_mean_span": "0.35 eV, or 8% of the shifts' mean size"}, "clean_face's_top_atoms'_binding_energies_in_r²SCAN_eV": ["Rh bonded to 9 Rh, 0.0 Å deep: 306.79", "Rh bonded to 12 Rh, 2.2 Å deep: 307.41"], "structure": {"about": "In Å, with z along the outward normal. The atoms with lines are numbered, and the rest of the species and the slab's nearest atoms follow.", "cell_ang": [[10.714, 0.0, 0.0], [-5.357, 9.279, 0.0], [0.0, 0.0, 19.0]], "atoms": ["O1 0.00 0.00 0.00", "O2 0.91 4.14 0.37", "O3 2.11 3.44 0.60", "Rh4 1.37 5.41 -1.22", "Rh 2.75 3.06 -1.21", "Rh -1.34 0.80 -1.20", "Rh 0.03 -1.57 -1.20", "Rh 1.39 0.75 -1.21", "Rh 0.03 3.15 -1.22", "Rh 2.65 7.71 -1.29", "Rh 2.69 6.18 -3.42", "Rh 0.02 7.75 -1.29", "Rh 4.07 5.44 -1.29", "Rh 0.03 6.18 -3.44", "Rh 1.36 3.87 -3.46", "Rh -1.36 5.43 -1.30", "Rh -2.61 7.70 -1.29"]}, "run_times": ["the ground state of a slab in VASP, in PBEsol and then RPBE and then r²SCAN (67 atoms): 1,739 s on 16 vCPUs (Intel Xeon).", "a core hole of a slab in VASP, in PBEsol and then RPBE and then r²SCAN, 4 runs (67 atoms): 2,050 to 2,451 s each on 16 vCPUs (AMD EPYC)."]}